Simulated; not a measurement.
{"formula": "LaYTe3", "space_group": "Cmcm", "property": "point defect", "of": {"defect": "La on Y's site"}, "method": {"name": "DD-RSH-CAM supercell at one k-point, with the atoms held where r²SCAN+rVV10 left them after a search in PBEsol, and corrected for its size", "program": "VASP 6.6.1, with our DFT code for the band gap and the permittivities, and pydefect 0.10.1 for the correction"}, "notes": ["Charges from +2 to −2 were calculated, in a supercell of 50 atoms whose images lie 10.9 Å apart. There, at one mean-value k-point, away from Γ, VASP relaxed 15 defect structures with PBEsol, and then, with r²SCAN+rVV10, the best at each charge that the defect held. A relaxation stops, often at its first step in the second functional, once it is predicted to gain under 4 meV more in the first or 8 meV in the second, and that gain is counted. One that runs out of steps may have up to 50 meV left. The size correction (after Kumagai and Oba) uses a static permittivity of 17 to 20 by axis.", "An electron that might trap itself beside it wasn't sought. Only the nearest neighbours are listed, so longer bonds may be left out.", "The remaining notes are on the crystal's structure and ground state.", "With spin–orbit coupling a gap in r²SCAN+rVV10 is usually too narrow, so it needn't be nearer the real one than the gap without."], "caution": "Some of these results are doubtful; see the notes after them.", "values": {"host_band_gap_eV": 0.61, "stable_charges": [0], "transition_levels": []}, "structure": {"cell": {"a": 4.362, "b": 14.216, "c": 10.85}, "sites": [["La", "4c", 0, 0.25, 0.25], ["Y", "4a", 0, 0, 0], ["Te", "4c", 0, 0.9134, 0.25], ["Te", "8f", 0, 0.3549, 0.562]], "relaxed_in": "r²SCAN+rVV10", "starting_structure": "a calculated one from the Alexandria database"}, "ground_state": {"method": "r²SCAN+rVV10", "program": "our DFT code", "energy_above_hull_meV_per_atom": 5, "magnetic_order": "none"}, "notes_on_the_results": {"notes": ["VASP then ran DD-RSH-CAM on one of the defect's structures and on the perfect cell, with the atoms held. Those are the states that were stable in r²SCAN or might become so, with any other spin that lay lowest in PBEsol but that neither of the two could hold, and the hybrid hasn't tested any other charge. The valence-band top is the perfect cell's highest level, moved by r²SCAN's step from its k-point to the true top, and the gap of 0.6 eV is DD-RSH-CAM's by our DFT code. These values leave out spin–orbit coupling, which narrows the ground state's gap by 0.17 eV. DD-RSH-CAM's share of exact exchange falls from 100% at short range to 11% at long range, which is the inverse of the crystal's electronic permittivity, and is half way between at 0.4 Å.", "The defect is neutral at every Fermi level, with no level found in the gap. No positive state was found to be stable in the gap. No negative state was found to be stable in the gap.", "Counting from the valence-band top, the study from r²SCAN+rVV10's energies, in HSE06's gap of 0.6 eV, has no level in the gap.", "At a charge of 0, it has 6 Te at 3.08 to 3.17 Å, where Y had 6 Te at 2.98 to 3.08 Å.", "Where La has a partly filled d or f shell, its levels are less sure, since its structures and spins come from semilocal functionals, and a hybrid too can misplace such a shell. Much of the conduction-band bottom lies on La, whose 4f levels r²SCAN+rVV10 misplaces, so the defect's levels are less sure than usual.", "The remaining notes are on the crystal's structure and ground state.", "In r²SCAN+rVV10, a gap as narrow as this crystal's is often half the real one, or less."], "on_the_method": {"known_error": "This sort of defect wasn't checked systematically, but donors' levels deeper than 0.1 eV were 0.4 eV from measured ones on average, and anion vacancies' 0.2 eV."}}, "run_times": {"this_property": ["Our DFT code, r²SCAN DFPT permittivity and Born charges with their ground state (10 atoms, 108 k-points, further k-points of its own for the field's response): 87 s on 16 vCPUs (AMD EPYC).", "Our DFT code, RPA@r²SCAN dielectric matrix at one q-point with its ground state (10 atoms, 3 k-points, 1,403 empty bands, 150 eV screening cutoff): 32 s on 16 vCPUs (AMD EPYC).", "Our DFT code, DD-RSH-CAM single point (10 atoms, 48 k-points): 3.4 min on 16 vCPUs (AMD EPYC).", "Our DFT code, DD-RSH-CAM's screened stand-in single point with band energies (10 atoms, 48 k-points, bands at 1 k-point): 2.6 min on 16 vCPUs (AMD EPYC).", "Our DFT code, r²SCAN single point, 2 runs (10 atoms): 12 s (48 k-points) and 18 s (108 k-points) on 4 vCPUs (AMD EPYC).", "Our DFT code, r²SCAN single point with band energies (10 atoms, 80 k-points, bands at 102 k-points): 14 s on 16 vCPUs (AMD EPYC).", "Our DFT code, r²SCAN single point with band energies (10 atoms, 80 k-points, bands at 19 k-points): 16 s on 4 vCPUs (AMD EPYC).", "Our DFT code, HSE06 single point with band energies (10 atoms, 48 k-points, bands at 1 k-point): 4.0 min on 16 vCPUs (AMD EPYC).", "Our DFT code, r²SCAN single point with band energies (10 atoms, 81 k-points, bands at 4 k-points): 12 s on 4 vCPUs (AMD EPYC).", "Our DFT code, r²SCAN DFPT Γ-point phonons, permittivity and Born charges with their ground state (10 atoms, 108 k-points, further k-points of its own for the field's response): 1.9 min on 16 vCPUs (AMD EPYC).", "pydefect, finite-size charge corrections, 12 runs: 2 to 3 s each on 4 vCPUs (AMD EPYC), summing to 33 s.", "Its runs, timed or not, include those on the perfect crystal, and the semilocal search for the defect's structures."]}}